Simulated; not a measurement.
{"formula": "Ba5Ga5Pb", "space_group": "P-6m2", "property": "plasma frequency and Fermi velocity", "method": {"name": "r²SCAN", "program": "The DFT code and BoltzTraP2 26.3.1", "known_error": "In our tests on 28 metals, its plasma frequencies missed the measured ones by 13% in the median and were mostly too high, most of all in the magnets Fe and FeSn, at 1.7 and 2.6 times the measured."}, "notes": ["BoltzTraP2 interpolated the bands from 819 irreducible k-points. The sums over the Fermi surface are at 300 K, without spin–orbit coupling. The plasma frequency is Drude's, unscreened. All electrons are taken to have one mean free path λ, which isn't calculated. Correlations that make electrons heavier are left out."], "values": {"plasma_frequency_eV": 2.44, "rms_fermi_velocity_1e5_m_per_s": 4.87, "resistivity_times_mean_free_path_1e-16_ohm_m2": 46.4, "lowest_plasma_frequency_eV": 1.94, "highest_plasma_frequency_eV": 2.66, "resistivity_times_mean_free_path_along_best_axis_1e-16_ohm_m2": 42.2, "resistivity_times_mean_free_path_along_worst_axis_1e-16_ohm_m2": 58.2}, "structure": {"cell": {"a": 6.01, "c": 11.031}, "sites": [["Ba", "1a", 0, 0, 0], ["Ba", "2h", "1/3", "2/3", 0.3318], ["Ba", "2i", "2/3", "1/3", 0.2058], ["Ga", "2g", 0, 0, 0.329], ["Ga", "3k", 0.8191, 0.1809, 0.5], ["Pb", "1c", "1/3", "2/3", 0]], "relaxed_in": "r²SCAN", "starting_structure": "a calculated one from the Materials Project"}, "ground_state": {"method": "r²SCAN", "program": "dft", "energy_above_hull_meV_per_atom": 9, "magnetic_order": "none"}, "notes_on_the_results": {"notes": ["The plasma frequency is 2.66 eV in the ab plane and 1.94 along c, with a root mean square of 2.44. On their own k-mesh, these sums have 0.30 states per eV and atom at the Fermi level.", "The resistivity times λ is 42.2 × 10⁻¹⁶ Ω m² in the ab plane and 58.2 along c, with a harmonic mean of 46.4."]}, "run_times": {"this_property": ["r²SCAN single point with band energies (11 atoms, 196 k-points, bands at 30 k-points): 37 s on 4 vCPUs (AMD EPYC).", "r²SCAN single point with band energies, 8 runs (11 atoms, 196 k-points): from 14 s (bands at 64 k-points) to 64 s (bands at 819 k-points) on 16 vCPUs (AMD EPYC), summing to 5.9 min.", "BoltzTraP2, band interpolation and Boltzmann transport, 5 runs (11 atoms, 6 bands): from 4 s (30 irreducible k-points) to 9 s (819 irreducible k-points) on 4 vCPUs (AMD EPYC), summing to 29 s.", "Together these used 99 vCPU-minutes."]}}